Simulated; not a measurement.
{"formula": "RbAsF6", "space_group": "R-3", "property": "Seebeck coefficient against doping and temperature", "of": {"carriers": "holes"}, "method": {"name": "Boltzmann equation at a constant relaxation time, on HSE06's bands with spin–orbit coupling, as our own script fitted them to its levels and r²SCAN's", "program": "The DFT code and BoltzTraP2 26.3.1", "known_error": "In our only tests with gaps over 1 eV in r²SCAN, on three oxides and TiCoSb, whose gaps reach 2.2 eV, it fell short of all 14 measured coefficients, typically by a third."}, "notes": ["BoltzTraP2 interpolated the bands from 86 k-points that symmetry leaves distinct, and misses further points near the edges by about 1 meV.", "Each mass is that of one parabolic band with as many holes and the same conductivity or Seebeck coefficient.", "The values without an axis are for grains of all orientations side by side.", "While one sign of carrier conducts, the coefficient depends on how the relaxation time changes with energy, and not on its length. The second set of values has scattering in proportion to the density of states, which in doped crystals missed measurements by more, nearly always falling short, and sometimes had the wrong sign.", "Doping only moves the Fermi level in the static crystal's bands, which is crude at 10²¹ per cm³. Phonon drag and polarons are left out, and whether the crystal can be so doped or so heated isn't calculated.", "The remaining notes are on the crystal's structure and ground state.", "The gap of a halide in r²SCAN is typically 25 to 35% too narrow, by our tests."], "caution": "Some of these results are doubtful; see the notes after them.", "values": {"net_doping_per_cm3": [1e+18, 1e+19, 1e+20, 1e+21], "seebeck_coefficient_microvolt_per_K": {"300 K": [855, 657, 458, 261], "600 K": [920, 722, 524, 326], "900 K": [942, 744, 545, 346]}, "seebeck_coefficient_with_scattering_by_density_of_states_microvolt_per_K": {"300 K": [816, 618, 420, 226], "600 K": [913, 715, 517, 321], "900 K": [952, 754, 556, 358]}, "seebeck_coefficient_by_axis_microvolt_per_K": {"a": {"300 K": [854, 656, 458, 260], "600 K": [916, 718, 520, 322], "900 K": [939, 741, 542, 343]}, "c": {"300 K": [857, 658, 460, 265], "600 K": [931, 733, 534, 337], "900 K": [949, 751, 553, 354]}}, "conductivity_over_relaxation_time_1e18_per_ohm_m_s": {"300 K": [0.00096, 0.0096, 0.096, 0.92], "600 K": [0.00063, 0.0063, 0.063, 0.62], "900 K": [0.0005, 0.005, 0.05, 0.49]}, "conductivity_over_relaxation_time_by_axis_1e18_per_ohm_m_s": {"a": {"300 K": [0.0011, 0.011, 0.11, 1.0], "600 K": [0.0007, 0.007, 0.07, 0.69], "900 K": [0.00055, 0.0055, 0.055, 0.54]}, "c": {"300 K": [0.0007, 0.007, 0.07, 0.66], "600 K": [0.00049, 0.0049, 0.049, 0.48], "900 K": [0.00041, 0.0041, 0.041, 0.4]}}, "fermi_level_below_the_valence_band_top_eV": {"300 K": [-0.21, -0.15, -0.09, -0.02], "600 K": [-0.46, -0.34, -0.23, -0.1], "900 K": [-0.73, -0.55, -0.38, -0.19]}, "conductivity_mass_in_electron_masses": {"300 K": [29, 29, 29, 31], "600 K": [45, 45, 45, 46], "900 K": [56, 56, 56, 57]}, "seebeck_mass_in_electron_masses": {"300 K": [16, 16, 16, 16], "600 K": [14, 14, 14, 13], "900 K": [11, 11, 11, 11]}, "highest_power_factor_over_relaxation_time_1e10_W_per_m_K2_s": {"300 K": 6.3, "600 K": 6.6, "900 K": 5.9}, "doping_at_that_power_factor_per_cm3": {"300 K": 1e+21, "600 K": 1e+21, "900 K": 1e+21}, "seebeck_coefficient_at_that_power_factor_microvolt_per_K": {"300 K": 261, "600 K": 326, "900 K": 346}, "gap_of_these_bands_eV": 8.25}, "structure": {"cell": {"a": 7.459, "c": 7.481}, "sites": [["Rb", "3a", 0, 0, 0], ["As", "3b", 0, 0, 0.5], ["F", "18f", 0.0612, 0.2126, 0.6357]], "relaxed_in": "r²SCAN", "starting_structure": "a calculated one from the Materials Project"}, "ground_state": {"method": "r²SCAN", "program": "dft", "energy_above_hull_meV_per_atom": 0, "magnetic_order": "none"}, "notes_on_the_results": {"notes": ["The holes are so heavy that they may hop rather than move in bands, which the calculation assumes.", "The bands are r²SCAN's, corrected by a fit to HSE06's own levels at 53 k-points. Near the edges the fit misses a point that is left out of it by about 2 meV, on average.", "The bands have a gap of 8.25 eV, against a gap of 6.65 eV in r²SCAN with spin–orbit coupling.", "Within 0.3 eV of their top, the valence bands have maxima at Γ (one valley), at the zone-boundary point k = (0, 1, 0.5) (one valley, 0.08 eV lower), at a point near k = (0.11, 0.22, 0.76) (2 valleys, 0.09 eV lower) and at a point near k = (0, 0, 0.83) (2 valleys, 0.12 eV lower). Here k is in the reciprocal axes of the conventional cell. Valleys with a barrier of under 15 meV between them count as one.", "The highest power factor is sought among the dopings of 10¹⁷ to 10²¹ per cm³ that give the coefficient the carriers' own sign, and leave the Fermi level within 0.5 eV of the gap. At 300, 600 and 900 K it is still rising at one of those limits."]}, "run_times": {"this_property": ["r²SCAN+SOC single point with band energies, 2 runs (8 atoms, 81 k-points): 8 s (bands at 51 k-points) and 11 s (bands at 56 k-points) on 16 vCPUs (AMD EPYC).", "r²SCAN+SOC single point with band energies, 2 runs (8 atoms, 81 k-points): 11 s (bands at 3 k-points) and 12 s (bands at 12 k-points) on 4 vCPUs (AMD EPYC).", "Gaussian-process model of a hybrid's correction to the bands, 3 runs: 1 to 2 s each on 4 vCPUs (AMD EPYC), summing to 4 s.", "HSE06+SOC single point with band energies, 2 runs (8 atoms, 54 k-points, light settings): 53 s (bands at 18 k-points) and 54 s (bands at 23 k-points) on 16 vCPUs (AMD EPYC).", "BoltzTraP2, band interpolation and Boltzmann transport (8 atoms, 10 bands, 86 irreducible k-points): 7 s on 4 vCPUs (AMD EPYC).", "BoltzTraP2, band interpolation and search for valleys (8 atoms, 10 bands, 86 irreducible k-points): 3 s on 4 vCPUs (AMD EPYC).", "Together these used 36 vCPU-minutes."]}}